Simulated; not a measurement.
{"formula": "Sr3AlSi3", "space_group": "C2/m", "property": "relaxed structure and formation energy", "method": {"name": "r²SCAN", "program": "dft", "known_error": "On alloys and other crystals with few anions or none in our tests, it missed measured formation enthalpies by 0.05 eV per atom and volumes by 1.5% on average. Its competing phases and elements may have used any of our builds. Put on one zero, their energies agreed within 0.13 meV per atom in nine of ten, but about one magnetic run in fifty ended in another state."}, "notes": ["A learned potential took the relaxation's first steps, and DFT finished it. No distortion of lower symmetry was looked for, except any that an order of spins or orbitals brings, so the crystal may be unstable against one.", "The hull is built from a list of measured and predicted phases of these elements, in the same method. Most of those were relaxed by a learned potential and then loosely by DFT, which in a few left the potential's cell as it was.", "The states at the Fermi level are averaged over about 0.1 eV.", "A label such as Sr1 counts that element's sites, in the structure's order.", "The formation energy is relative to fcc Sr (ferromagnetic in r²SCAN, unlike the real metal; the moments lower that metal by about 8 meV per Sr atom), fcc Al and diamond Si.", "Our list of phases has no other structure of this formula, so none was compared."], "structure": {"cell": {"a": 11.766, "b": 4.626, "c": 14.385, "beta": 110.37}, "sites": [["Sr", "4i", 0.0198, 0, 0.3842], ["Sr", "4i", 0.1056, 0, 0.9233], ["Sr", "4i", 0.2345, 0, 0.2249], ["Al", "4i", 0.2773, 0, 0.6046], ["Si", "4i", 0.3288, 0, 0.4483], ["Si", "4i", 0.4073, 0, 0.9247], ["Si", "4i", 0.4638, 0, 0.774]], "relaxed_in": "r²SCAN", "before_relaxation": {"source": "a calculated one from the Alexandria database", "space_group": "C2/m", "cell": {"a": 11.758, "b": 4.63, "c": 14.392, "beta": 110.41}, "sites": [["Sr", "4i", 0.0194, 0, 0.3831], ["Sr", "4i", 0.1069, 0, 0.9235], ["Sr", "4i", 0.2354, 0, 0.2253], ["Al", "4i", 0.2767, 0, 0.6052], ["Si", "4i", 0.3311, 0, 0.4493], ["Si", "4i", 0.4075, 0, 0.925], ["Si", "4i", 0.465, 0, 0.7746]]}}, "values": {"formation_energy_eV_per_atom": -0.466, "energy_above_hull_meV_per_atom": 47, "cohesive_energy_eV_per_atom": 3.75, "band_gap_eV": 0.0, "states_at_fermi_level_per_eV_per_atom": 0.24, "unenhanced_sommerfeld_coefficient_mJ_per_K2_per_mol_of_atoms": 0.56, "density_g_per_cm3": 3.38, "volume_Å3_per_atom": 26.22, "magnetic_order": "none", "dimensions_of_bonding": 3, "is_polar": false, "nearest_neighbours_Å": {"Si–Si": 2.48, "Al–Si": 2.52, "Sr–Si": 3.01, "Sr–Al": 3.29}, "neighbours": {"Sr1": "4 Al (2 at 3.29, 1 at 3.54 and 1 at 3.56 Å), 7 Si at 3.30 to 3.56 Å and 5 Sr (1 at 3.52 and 4 at 3.96 to 4.15 Å)", "Sr2": "7 Si at 3.20 to 3.54 Å and 8 Sr at 3.82 to 4.15 Å", "Sr3": "6 Si at 3.01 to 3.54 Å, 2 Al at 3.41 Å and 7 Sr at 3.82 to 4.07 Å", "Al": "4 Si (1 at 2.52, 2 at 2.61 and 1 at 2.65 Å) and 6 Sr at 3.29 to 3.56 Å", "Si1": "3 Al (1 at 2.52 and 2 at 2.61 Å) and 6 Sr at 3.01 to 3.56 Å", "Si2": "2 Si at 2.48 Å (110° apart) and 7 Sr at 3.20 to 3.54 Å", "Si3": "1 Si at 2.48 Å, 1 Al at 2.65 Å (Si–Si–Al 115°) and 7 Sr at 3.20 to 3.54 Å"}, "shortest_distances_of_other_pairs_Å": {"Al–Al": 3.67}, "lowest_mixture_of_other_formulas": [{"formula": "SrSi", "space_group": "Cmcm", "share_of_atoms": 0.571, "formation_energy_eV_per_atom": -0.547, "structure_is_from": "the Materials Project"}, {"formula": "SrAlSi", "space_group": "P-6m2", "share_of_atoms": 0.429, "formation_energy_eV_per_atom": -0.466, "structure_is_from": "the Materials Project"}], "energy_above_that_mixture_meV_per_atom": 47}, "notes_on_the_results": {"notes": ["The relaxed crystal is itself among the listed phases, one from Alexandria.", "No moments survive from a start with parallel spins.", "It has no gap, as the valence and conduction bands overlap, by at least 0.42 eV."]}, "run_times": {"relaxation_and_ground_state": ["The learned potential PET-MAD, first guess at the structure, which DFT may not use (14 atoms): 16 s on 4 vCPUs (AMD EPYC).", "r²SCAN single point, 2 runs (14 atoms): 13 s (108 k-points, light settings) and 20 s (36 k-points, spin-polarised) on 4 vCPUs (AMD EPYC).", "r²SCAN single point, 2 runs (14 atoms): 9 s (108 k-points, spin-polarised, light settings) and 11 s (288 k-points) on 16 vCPUs (AMD EPYC).", "r²SCAN relaxation (14 atoms, 120 k-points, 7 steps): 18 s on 16 vCPUs (AMD EPYC).", "r²SCAN single point with band energies, 2 runs (14 atoms, 144 k-points): 11 s (bands at 48 k-points) and 23 s (bands at 178 k-points) on 16 vCPUs (AMD EPYC).", "Together these used 22 vCPU-minutes."]}}